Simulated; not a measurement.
{"formula": "SiC", "crystal": "4H-SiC", "space_group": "P6_3mc", "property": "how much a point defect lowers the lattice thermal conductivity", "of": {"defect": "Al on C's site", "site": "2b (0.3333, 0.6667, 0.4381)", "charge": 3, "unpaired_electrons": 2, "guest's_distance_from_that_site_in_r²SCAN_Å": 1.47, "masses_amu": {"Al": 27.0, "C": 12.0}, "1e20_per_cm3_as_percent_of_the_atoms": 0.1}, "series": ["Defects on C's site in 4H-SiC, at a charge of +3, as scatterers of heat", "Al on C's site in 4H-SiC, at each charge, as a scatterer of heat", "Al on C's site in different crystals, at a charge of +3, as a scatterer of heat"], "method": {"programs": "VASP 6.6.1 for the forces, phono3py 4.13 for three-phonon scattering and the Boltzmann equation, FourPhonon 1.3 for four-phonon scattering, and our own scripts for the sum over the three lowest branches, isotope scattering (by Tamura's formula), relaxations, force constants and T-matrix", "steps": ["The defect's spin and starting structure were taken from a separate search of ours in VASP, among several structures. By that search's energies in r²SCAN, set against HSE06's band edges, this is its stable charge for Fermi levels from 0.43 to 0.68 eV above the valence-band top, in a gap of 3.14 eV.", "It was relaxed in r²SCAN in supercells of 72 and 256 sites, and from r²SCAN's structure in HSE06 and in PBEsol in 72, each at that method's own lattice constants, in a uniform background charge, with its spin held. Since one k-point can distort a defect in the small supercell, r²SCAN relaxed it there with 3 symmetric ones, and the force that one alone then leaves was taken out of the other two methods' relaxations. Its distances and stretching constants are given for the large supercell in r²SCAN, and for the small one in the other two. ", "In each of those, force constants were calculated for the guest and its first neighbours, and for any far-moved or spin-bearing atoms and their neighbours, by moves of ±0.02 Å, with symmetry used for equivalent atoms. In r²SCAN's small supercell that was done for the nearest 20 atoms, out to about the second neighbours, and every method takes the outer ones' part from there. HSE06 and PBEsol take the change from the small supercell to the large one from r²SCAN. Further out, to about 8 Å, the change in the force constants comes from the defect's strain and the pure crystal's third-order constants.", "Each phonon's rate of scattering is the T-matrix's, which holds to all orders for one defect in an endless crystal (after Mingo and others, 2010). It's averaged over the defect's orientations, multiplied by the concentration, and added to the phonon's other rates. A rate that is given for a frequency is a weighted mean over the phonons within about 12% of it, each scaled to it as the fourth power (or within about 20% and as the square, for the pure crystal's). So near a sharp resonance it can be far from the rate at that very frequency. Mass and bonds interfere, so their separate parts don't add up to the whole. A resonance here is a frequency at which one scattering channel's phase shift rises through an odd multiple of π/2, where that channel scatters as strongly as it can. It may be sharp or very broad, and is counted only if the shift goes on by at least 0.1π before it falls back. The shifts are found with the crystal's spectrum smoothed over about 0.2% of its highest frequency, so a resonance that needs a sharper feature of that spectrum, such as a flat band's edge, isn't counted. In 200 tests on coarser grids of frequencies and wavevectors, 96% gave the same result within 3%. In the others the lowest resonance moved by up to 60%, or was found on only one grid.", "The pure crystal was relaxed in each method, at 0 K and with no thermal expansion. HSE06's was relaxed in r²SCAN with the hybrid's change in the forces and stress added, as found in a supercell of 72 atoms.", "Its harmonic force constants come from moving each atom by ±0.02 Å, in r²SCAN in a supercell of 256 atoms. HSE06's and PBEsol's are those, plus the method's own difference from r²SCAN in 72 atoms. Each supercell has one k-point, away from Γ, and a cutoff of 420 eV. The dipoles' long-range part has VASP's Born charges in PBEsol, and the electronic permittivity in r²SCAN from our DFT code. It's multiplied by 1.02 in HSE06 and 0.92 in PBEsol, as fitted to their distant force constants.", "Its third- and fourth-order constants were fitted to the forces in small, randomly shaken supercells, in r²SCAN and in PBEsol. HSE06 has no fit of its own. It takes r²SCAN's, with the third order multiplied by 1.03, the ratio of the two methods' cubic forces in one shaken supercell.", "The conductivity is the lattice's alone, with three-phonon, four-phonon and natural isotope scattering, and is a mean over directions unless one is named. Relaxation times were summed over a mesh of 3,703 wavevectors, except in the three lowest branches, which our own script summed over 6,000 distinct ones that crowd towards Γ. There the three- and four-phonon rates are interpolated, with the three-phonon ones near Γ calculated on meshes two and four times as fine. For longer waves than were calculated, both are taken to fall as the square of the frequency. What the full solution of the Boltzmann equation adds to the relaxation times' result was taken from a mesh of 1,125 wavevectors, and the tunnelling between branches was added."], "known_error": "This method missed our pass mark against measurements at 300 K. For 11 impurities that give few free carriers, r²SCAN's added thermal resistivity is typically off by a factor of 1.6, either way, where the mark was 1.5. The worst three are off by 2.5 to 3, and the conductivity itself typically by 22%. Of 21 pairs of their samples that differ clearly, 15 are in the right order. A twelfth impurity gave no result. It's much worse for dopants that give free carriers. For five in Si, 3C-SiC and GaN, the measured added resistivity is typically four times r²SCAN's, and can be far more, probably because the carriers' own scattering is left out. So these values aren't those of a crystal with that many free carriers. The change in the force constants is cut off beyond the nearest atoms, in every method alike. Against r²SCAN's own forces for a frozen sound wave, on ten dopants, that put the bonds' part of the scattering off by about 10% in the middle of the acoustic band, and by a typical factor of 1.5 (2.7 at worst) at the lowest frequencies tested, either way. Against published calculations of 12 defects, r²SCAN's added resistivity is within 40% for nine. For three shallow dopants it's about two to four times smaller than theirs, which we haven't explained."}, "results": {"r²SCAN": {"mean_conductivity_at_300_K_without_free_carriers_W_per_m_K": {"pure": 412, "1e17 per cm³": 409, "1e18 per cm³": 386, "1e19 per cm³": 289, "1e20 per cm³": 140, "1e21 per cm³": 48.9}, "defects_per_cm3_that_lower_it_by": {"a tenth": 1.8e+18, "half": 3.5e+19}, "with_1e20_defects_per_cm3": {"fall_at_300_K_percent": 66, "added_thermal_resistivity_at_300_K_m_K_per_kW": 4.7, "conductivity_at_300_K_with_part_of_the_scattering_W_per_m_K": {"the change of mass alone": 358, "the change of the bonds alone": 144}, "other_conductivities_W_per_m_K": {"across c, at 300 K": {"pure": 438, "with_defects": 148}, "along c, at 300 K": {"pure": 360, "with_defects": 124}, "at 200 K": {"pure": 898, "with_defects": 227}, "at 400 K": {"pure": 260, "with_defects": 105}, "at 600 K": {"pure": 150, "with_defects": 74.4}, "with boundaries that limit free paths to 20 nm, at 300 K": {"pure": 32.1, "with_defects": 21.2}, "with boundaries that limit free paths to 100 nm, at 300 K": {"pure": 93.8, "with_defects": 39.9}, "with boundaries that limit free paths to 1000 nm, at 300 K": {"pure": 233, "with_defects": 66.7}}, "below_which_half_of_the_heat_is_carried_by_relaxation_times_at_300_K": {"frequency_THz": {"pure": 5.1}, "free_path_nm": {"pure": 700}}, "mean_scattering_rates_of_phonons_at_300_K_per_ns": {"2 THz": {"by_the_defects": 1.2, "by_their_mass_alone": 0.021, "by_their_bonds_alone": 1.1, "in_the_pure_crystal": 1.9}, "3 THz": {"by_the_defects": 8.9, "by_their_mass_alone": 0.11, "by_their_bonds_alone": 8.2, "in_the_pure_crystal": 6.6}, "4 THz": {"by_the_defects": 60, "by_their_mass_alone": 0.38, "by_their_bonds_alone": 49, "in_the_pure_crystal": 6.6}, "6 THz": {"by_the_defects": 300, "by_their_mass_alone": 2.5, "by_their_bonds_alone": 360, "in_the_pure_crystal": 22}, "8 THz": {"by_the_defects": 210, "by_their_mass_alone": 15, "by_their_bonds_alone": 180, "in_the_pure_crystal": 30}, "12 THz": {"by_the_defects": 190, "by_their_mass_alone": 11, "by_their_bonds_alone": 180, "in_the_pure_crystal": 100}}}, "lowest_resonance": {"frequency_THz": 5.1}, "the_guest's_neighbours": [{"to": "3 C", "distance_Å": 2.05, "stretching_constant_eV_per_Å2": 5.3}, {"to": "3 Si", "distance_Å": 2.26, "stretching_constant_eV_per_Å2": 11.5}, {"to": "1 Si", "distance_Å": 3.57, "stretching_constant_eV_per_Å2": 0.5}], "C's_neighbours_in_the_pure_crystal": [{"to": "3 Si", "distance_Å": 1.88, "stretching_constant_eV_per_Å2": 10.3}, {"to": "1 Si", "distance_Å": 1.89, "stretching_constant_eV_per_Å2": 9.6}], "principal_stiffnesses_against_moving_that_atom_alone_eV_per_Å2": {"Al": [13.3, 22.0, 22.0], "C in the pure crystal": [25.0, 25.5, 25.5]}}, "HSE06": {"mean_conductivity_at_300_K_without_free_carriers_W_per_m_K": {"pure": 454, "1e17 per cm³": 450, "1e18 per cm³": 423, "1e19 per cm³": 313, "1e20 per cm³": 151, "1e21 per cm³": 53.3}, "defects_per_cm3_that_lower_it_by": {"a tenth": 1.6e+18, "half": 3.2e+19}, "with_1e20_defects_per_cm3": {"fall_at_300_K_percent": 67, "added_thermal_resistivity_at_300_K_m_K_per_kW": 4.4, "conductivity_at_300_K_with_part_of_the_scattering_W_per_m_K": {"the change of mass alone": 391, "the change of the bonds alone": 156}, "other_conductivities_W_per_m_K": {"across c, at 300 K": {"pure": 482, "with_defects": 159}, "along c, at 300 K": {"pure": 396, "with_defects": 134}, "at 200 K": {"pure": 973, "with_defects": 244}, "at 400 K": {"pure": 287, "with_defects": 113}, "at 600 K": {"pure": 165, "with_defects": 80.1}, "with boundaries that limit free paths to 20 nm, at 300 K": {"pure": 33.0, "with_defects": 21.8}, "with boundaries that limit free paths to 100 nm, at 300 K": {"pure": 98.2, "with_defects": 41.3}, "with boundaries that limit free paths to 1000 nm, at 300 K": {"pure": 251, "with_defects": 70.0}}, "below_which_half_of_the_heat_is_carried_by_relaxation_times_at_300_K": {"frequency_THz": {"pure": 5.1}, "free_path_nm": {"pure": 820}}, "mean_scattering_rates_of_phonons_at_300_K_per_ns": {"2 THz": {"by_the_defects": 1.1, "by_their_mass_alone": 0.021, "by_their_bonds_alone": 1.0, "in_the_pure_crystal": 1.8}, "3 THz": {"by_the_defects": 7.7, "by_their_mass_alone": 0.11, "by_their_bonds_alone": 7.0, "in_the_pure_crystal": 6.0}, "4 THz": {"by_the_defects": 51, "by_their_mass_alone": 0.38, "by_their_bonds_alone": 41, "in_the_pure_crystal": 5.9}, "6 THz": {"by_the_defects": 310, "by_their_mass_alone": 2.5, "by_their_bonds_alone": 370, "in_the_pure_crystal": 20}, "8 THz": {"by_the_defects": 210, "by_their_mass_alone": 16, "by_their_bonds_alone": 190, "in_the_pure_crystal": 30}, "12 THz": {"by_the_defects": 190, "by_their_mass_alone": 11, "by_their_bonds_alone": 180, "in_the_pure_crystal": 91}}}, "lowest_resonance": {"frequency_THz": 5.0}, "the_guest's_neighbours": [{"to": "3 C"}, {"to": "3 Si", "distance_Å": 2.25, "stretching_constant_eV_per_Å2": 12.1}, {"to": "1 Si", "distance_Å": 3.56, "stretching_constant_eV_per_Å2": 0.6}], "C's_neighbours_in_the_pure_crystal": [{"to": "3 Si", "distance_Å": 1.88, "stretching_constant_eV_per_Å2": 10.8}, {"to": "1 Si", "distance_Å": 1.89, "stretching_constant_eV_per_Å2": 10.1}], "principal_stiffnesses_against_moving_that_atom_alone_eV_per_Å2": {"Al": [13.1, 22.0, 22.2], "C in the pure crystal": [25.8, 26.3, 26.3]}}, "PBEsol": {"mean_conductivity_at_300_K_without_free_carriers_W_per_m_K": {"pure": 415, "1e17 per cm³": 410, "1e18 per cm³": 379, "1e19 per cm³": 261, "1e20 per cm³": 112, "1e21 per cm³": 36.0}, "defects_per_cm3_that_lower_it_by": {"a tenth": 1.2e+18, "half": 2.1e+19}, "with_1e20_defects_per_cm3": {"fall_at_300_K_percent": 73, "added_thermal_resistivity_at_300_K_m_K_per_kW": 6.5, "conductivity_at_300_K_with_part_of_the_scattering_W_per_m_K": {"the change of mass alone": 360, "the change of the bonds alone": 116}, "other_conductivities_W_per_m_K": {"across c, at 300 K": {"pure": 440, "with_defects": 118}, "along c, at 300 K": {"pure": 363, "with_defects": 98.8}, "at 200 K": {"pure": 888, "with_defects": 168}, "at 400 K": {"pure": 262, "with_defects": 87.7}, "at 600 K": {"pure": 151, "with_defects": 64.5}, "with boundaries that limit free paths to 20 nm, at 300 K": {"pure": 31.6, "with_defects": 20.2}, "with boundaries that limit free paths to 100 nm, at 300 K": {"pure": 92.0, "with_defects": 36.3}, "with boundaries that limit free paths to 1000 nm, at 300 K": {"pure": 230, "with_defects": 55.3}}, "below_which_half_of_the_heat_is_carried_by_relaxation_times_at_300_K": {"frequency_THz": {"pure": 4.9}, "free_path_nm": {"pure": 850}}, "mean_scattering_rates_of_phonons_at_300_K_per_ns": {"2 THz": {"by_the_defects": 2.6, "by_their_mass_alone": 0.024, "by_their_bonds_alone": 2.2, "in_the_pure_crystal": 2.2}, "3 THz": {"by_the_defects": 43, "by_their_mass_alone": 0.13, "by_their_bonds_alone": 22, "in_the_pure_crystal": 6.0}, "4 THz": {"by_the_defects": 210, "by_their_mass_alone": 0.45, "by_their_bonds_alone": 240, "in_the_pure_crystal": 5.8}, "6 THz": {"by_the_defects": 280, "by_their_mass_alone": 3.3, "by_their_bonds_alone": 260, "in_the_pure_crystal": 23}, "8 THz": {"by_the_defects": 210, "by_their_mass_alone": 18, "by_their_bonds_alone": 200, "in_the_pure_crystal": 35}, "12 THz": {"by_the_defects": 200, "by_their_mass_alone": 9.8, "by_their_bonds_alone": 190, "in_the_pure_crystal": 100}}}, "lowest_resonance": {"frequency_THz": 3.7}, "the_guest's_neighbours": [{"to": "1 C"}, {"to": "2 C", "distance_Å": 2.03, "stretching_constant_eV_per_Å2": 5.4}, {"to": "2 Si", "distance_Å": 2.26, "stretching_constant_eV_per_Å2": 11.6}, {"to": "1 Si", "distance_Å": 2.31, "stretching_constant_eV_per_Å2": 9.1}, {"to": "1 Si", "distance_Å": 3.53, "stretching_constant_eV_per_Å2": 1.3}], "C's_neighbours_in_the_pure_crystal": [{"to": "3 Si", "distance_Å": 1.88, "stretching_constant_eV_per_Å2": 10.4}, {"to": "1 Si", "distance_Å": 1.9, "stretching_constant_eV_per_Å2": 9.7}], "principal_stiffnesses_against_moving_that_atom_alone_eV_per_Å2": {"Al": [11.0, 21.0, 22.2], "C in the pure crystal": [23.9, 24.5, 24.5]}}}, "structure": {"host": {"cell_in_Å": {"r²SCAN": {"a": 3.076, "c": 10.071}, "HSE06": {"a": 3.069, "c": 10.048}, "PBEsol": {"a": 3.079, "c": 10.08}}, "sites_in_r²SCAN": [["Si", "2a", 0.0, 0.0, 0.0], ["Si", "2b", 0.3333, 0.6667, 0.25], ["C", "2a", 0.0, 0.0, 0.1874], ["C", "2b", 0.3333, 0.6667, 0.4381]], "starting_structure": "a calculated one from the Alexandria database"}, "the_guest's_place_in_r²SCAN_as_fractions_of_the_cell": [0.334, 0.667, 0.585], "nearby_atoms_in_r²SCAN_in_Å_from_the_guest_with_x_along_a_and_y_in_the_plane_of_a_and_b": [["Al", 0.0, 0.0, 0.0], ["C", 0.0, -1.76, 1.04], ["C", -1.53, 0.88, 1.04], ["C", 1.53, 0.88, 1.04], ["Si", 1.79, 1.03, -0.92], ["Si", 0.0, -2.07, -0.92], ["Si", -1.79, 1.04, -0.92], ["Si", 1.62, -0.94, 1.75], ["Si", 0.0, 1.87, 1.75], ["Si", -1.62, -0.93, 1.75]]}, "notes": {"on all the methods": ["These values are for this defect alone, spread at random, with no clusters or precipitates. The higher concentrations may be far more than the crystal can dissolve.", "A charged defect comes with free carriers or with other defects that balance its charge, and their own scattering is left out, as is any heat that carriers conduct. For a shallow dopant, the free carriers can scatter more than the dopant does.", "The charge's pull on the ions is included only within the supercell. In 16 tests in r²SCAN, carrying it on to 11 Å by Coulomb's law typically raised the added resistivity by about 10% (from −4 to +21%), so it's probably a little low here, unless other charges screen that pull. The rates at the lowest frequencies typically rose by half, and at most nearly threefold, while some others fell. In 56 more tests it moved the lowest resonance by over 10% in about a tenth, and at most by a factor of two.", "Scattering by the defect's spin, or by its hopping between equivalent distortions, is left out.", "In r²SCAN the guest has moved 1.5 Å off the site of the C that it replaces, so it isn't a plain substitution, and is more like an interstitial beside a vacancy.", "In r²SCAN the defect has less symmetry in the small supercell than in the large one. So where HSE06 and PBEsol split neighbours or stiffnesses that are alike in r²SCAN, that's probably their small supercell's doing.", "Spin–orbit coupling is left out.", "In r²SCAN, the added resistivity at 1e20 per cm³ changes by 3.8% without the finest mesh of wavevectors, by relaxation times, and by 4% if the second neighbours' own force constants come from the strain alone.", "In the small supercell, one k-point leaves a force of up to 0.15 eV/Å in r²SCAN on the structure that was relaxed with several. So the defect feels its periodic images strongly there, and the other methods' differences from r²SCAN are less sure.", "The pure crystal's own force constants and scattering rates were calculated once beforehand, in 392 core-hours, which the runs below leave out.", "VASP prints its BRMIX warning once in a charged cell's first, rough run, since that starts from neutral atoms' density. That one is harmless."]}, "run_times": ["r²SCAN relaxation in VASP, 3 runs (72 to 256 atoms): 892 to 1,973 s each on 32 vCPUs (Intel Xeon).", "r²SCAN relaxation in VASP (72 atoms): 104 s on 16 vCPUs (AMD EPYC).", "r²SCAN force constants in VASP, 3 runs (72 atoms): 890 to 1,550 s each on 16 vCPUs (AMD EPYC, Intel Xeon).", "the change in the force constants, and the supercell's stability, 4 runs: 1 to 3 s each on 4 vCPUs (AMD EPYC, Intel Xeon).", "r²SCAN force constants in VASP, 4 runs (256 atoms): 4,111 to 5,612 s each on 32 vCPUs (AMD EPYC, Intel Xeon).", "the T-matrix, and the Boltzmann equation in phono3py, 3 runs: 253 to 339 s each on 16 vCPUs (AMD EPYC, Intel Xeon).", "the scattering's phase shifts, for any resonances, 3 runs: 74 to 87 s each on 16 vCPUs (AMD EPYC, Intel Xeon).", "HSE06 relaxation in VASP (72 atoms): 892 s on 16 vCPUs (AMD EPYC).", "HSE06 single point, with the orbitals' phases, in VASP (72 atoms): 437 s on 16 vCPUs (Intel Xeon).", "HSE06 force constants in VASP, 3 runs (72 atoms): 1,659 to 2,163 s each on 16 vCPUs (AMD EPYC, Intel Xeon).", "PBEsol relaxation in VASP (72 atoms): 346 s on 16 vCPUs (AMD EPYC).", "PBEsol force constants in VASP (72 atoms): 812 s on 16 vCPUs (Intel Xeon)."]}